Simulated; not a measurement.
{"step": "Al(N(CH3)2)(acac)* → Al(N(CH3)2)* + acac*", "abbreviations": {"acac": "acetylacetonate, C5H7O2"}, "face": "η₂-CuAl(001)", "about": "Part of a network of reactions for the thermal atomic layer deposition of CuAl on itself. The slab was cut from the crystal at rev-vdW-DF2's lattice (a = 12.064, b = 4.085, c = 6.914 Å), and is 11.3 Å thick, with its lowest 70% of atoms held and Al and Cu outermost. That cell is monoclinic, with β = 124.9°. In rev-vdW-DF2 it had the lowest surface energy of 43 endings of 6 low-index faces that aren't polar, each in its smallest cell, at chemical potentials midway between those of the film's equilibria with its two neighbouring solids. In rev-vdW-DF2's tests of this slab with Cl, CO and an adatom, a finer k-mesh than the energies' moved an energy of adsorption by up to 0.02 eV (1.6%), a wider cell (where the site was the same) by 0.01 eV (1.1%), and more held layers by 0.05 eV (3.6%), where the percentages are of those energies' mean size. The film is taken to be this form of the crystal, though it may grow in another, or be amorphous.", "method": "Plane-wave PAW DFT in our DFT code. rev-vdW-DF2 made the structures and vibrations, from starts that learned potentials proposed, and r²SCAN+rVV10, optB88-vdW and RPBE are single points on those structures. optB88-vdW is close kin to rev-vdW-DF2, so their agreement shows little, and RPBE has no dispersion, so it binds large fragments too weakly. A star marks what is adsorbed. Each fragment is alone in its cell on a clean face, where a film that grows is crowded and rough. Energies are electronic, with no zero-point energy unless they say so. The slab is Al72Cu66, with its lowest 96 atoms held, in a cell of 1.48 nm² by 30 Å, with a dipole correction. Its k-mesh is 2×2 shifted for structures and 3×3 shifted for energies, which are extrapolated from a Gaussian smearing of 0.2 eV. Each energy had a search for lower electronic states. rev-vdW-DF2's also tested for a magnet, and the other methods have spin only where it found one. Wavenumbers are with the slab held still, so by the reduced mass the stretch of a bond to one of its atoms is too low, by up to about half where that atom is much the lighter. Reactants and products are each at their lowest found, and apart, from runs that aren't among those timed here. Atoms count as bonded within 1.22 times the sum of their covalent radii plus 0.1 Å, and hollows of different stacking aren't told apart.", "search": "The learned potential PET-MAD began 32 scans, and refined the lowest, which it also tried at 24 other places. Another learned potential climbed from 32 copies of the lowest tops. DFT tried 3 of the lowest paths, and a lower one may exist. Moves between sites and conformers are taken to be faster than the step. One calculator jumped between all these structures, which is the likely cause of any warning on its trajectory's energy.", "known_errors": ["Against 15 barriers of small molecules on Ru, Rh, Ir and NiAl, derived from measurements (three are those of functionals that match molecular beams, one of them RPBE), the mean absolute error was 0.41 eV (46% of the mean size) in rev-vdW-DF2, 0.50 (55%) in r²SCAN+rVV10, 0.35 (39%) in optB88-vdW and 0.16 (18%) in RPBE. On average rev-vdW-DF2 put the 7 from the gas 0.56 eV (77%) too low, the 5 splittings on the surface 0.29 eV (31%) too low and the 3 recombinations 0.28 eV (22%) too high. In rev-vdW-DF2, 29 differences between them of over 0.2 eV (0.87 on average) were 58% off, and 86% had the right sign. So rev-vdW-DF2 missed our pass mark (0.2 eV and 25%, with differences under 50% off and 85% right in sign). RPBE met it. Trends between faces are barely tested. No measured case had a halogen, a precursor or a large ligand, or was on Mo or a silicide.", "In all 26 whole reactions that were checked against tabulated enthalpies (of metal halides, carbonyls and RuO₄), all four methods put the way from the gaseous precursor to the film too far uphill, by a mean 1.6 to 1.9 eV a molecule (47% to 57% of the mean size). Their spread doesn't show this error, and how it's shared among the steps is unknown.", "A random 162 steps were searched again on PET-MAD alone, about three times as hard and from another seed. In rev-vdW-DF2 its top was over 0.1 eV lower (about 14% of a typical barrier) in 24, and that much higher in 11. Only 10 of the lower ones were converged saddles that lead to the products, and those were at most 0.5 eV lower.", "As a test of the program alone, VASP made r²SCAN+rVV10 single points on the same structures for 1099 steps of smaller fragments without spin. Its barriers differed from our DFT code's by a mean 0.004 eV (0.6% of their mean size), and by at most 0.03."], "outcome": "The top is a saddle that was converged on DFT's forces, with a negative curvature along its mode. DFT relaxations from its two sides gave the structures before and after it. Those could stop at 0.05 eV/Å, so either may be a shelf and no true minimum.", "top_above_the_reactants_eV": {"rev-vdW-DF2": 1.69, "r²SCAN+rVV10": 2.11, "optB88-vdW": 1.67, "RPBE": 1.57, "range": "0.54 eV, 31% of their mean size (0.44 eV without RPBE)"}, "reaction_energy_eV": {"rev-vdW-DF2": 0.8, "r²SCAN+rVV10": 0.95, "optB88-vdW": 0.79, "RPBE": 0.25, "range": "0.70 eV, 100% of their mean size (0.16 eV without RPBE)", "signs": "agree"}, "rates": {"about": "By transition-state theory, at kT/h over the highest in free energy of the top and the two sides, with no tunnelling, diffusion or count of equivalent paths. Where two fragments meet, a constant is per site, and is to be multiplied by both coverages. The adsorbate's atoms vibrate harmonically on a rigid slab, with imaginary modes and those under 50 cm⁻¹ raised to that, which understates the entropy of what is loosely bound.", "°C": [200, 300, 400], "forward": {"rev-vdW-DF2_zero_point_change_to_the_top_eV": -0.11, "rev-vdW-DF2_prefactor_over_the_top_at_300_°C_per_s": "2.5e+14", "log10_rate_constant_per_s": {"rev-vdW-DF2": [-2.6, 0.5, 2.6], "r²SCAN+rVV10": [-7.1, -3.2, -0.5], "optB88-vdW": [-2.4, 0.7, 2.8], "RPBE": [-1.3, 1.5, 3.5], "range": [5.8, 4.7, 4.0], "range_without_RPBE": [4.7, 3.9, 3.3]}}, "backward": {"rev-vdW-DF2_zero_point_change_to_the_top_eV": -0.09, "rev-vdW-DF2_prefactor_over_the_top_at_300_°C_per_s": "1.1e+12", "log10_rate_constant_per_s": {"rev-vdW-DF2": [3.4, 5.0, 6.0], "r²SCAN+rVV10": [0.6, 2.6, 4.0], "optB88-vdW": [3.6, 5.1, 6.2], "RPBE": [-1.2, 1.2, 2.8], "range": [4.8, 3.9, 3.4], "range_without_RPBE": [3.0, 2.5, 2.2]}}}, "in_rev-vdW-DF2": {"apart": {"Al(N(CH3)2)(acac)*": "Al to 3 Al and 2 Cu; C to 1 Al; O to 1 Al (×2); N to 1 Al", "Al(N(CH3)2)*": "Al to 3 Al and 2 Cu; N to 1 Al", "acac*": "O to 1 Al (×2)"}, "along_the_path": {"before": {"eV_against_the_top_on_the_structures_mesh": -0.93, "parting_Al1–O7_Å": 1.84, "bonded": "Al to 3 Al and 1 Cu; O to 1 Al (×2); C to 1 Al; N to 1 Al"}, "top": {"eV_against_the_top_on_the_structures_mesh": 0.0, "parting_Al1–O7_Å": 2.5, "bonded": "Al to 2 Al and 1 Cu; O to 1 Al (×2); C to 1 Al; N to 1 Al"}, "after": {"eV_against_the_top_on_the_structures_mesh": -0.71, "parting_Al1–O7_Å": 4.97, "bonded": "Al to 3 Al and 2 Cu; O to 1 Al (×2); C to 1 Al; N to 1 Al"}}, "at_the_top": {"bonds_to_the_slab_Å": {"Al1–Cu(s)": [2.44], "Al1–Al(s)": [2.93, 3.13], "O7–Al(s)": [1.87], "C8–Al(s)": [2.36], "O15–Al(s)": [1.82], "N20–Al(s)": [1.98]}, "own_bonds_Å": {"C2–C6": 1.49, "C6–O7": 1.33, "C6–C8": 1.42, "C8–C10": 1.43, "C10–C11": 1.5, "C10–O15": 1.3, "Al1–N20": 2.08, "C16–N20": 1.47, "N20–C21": 1.48}, "bader_charge_e": -1.52, "bader_charges_e": {"Al1": 1.01, "C2": 0.02, "C6": 0.63, "O7": -1.39, "C8": -0.31, "C10": 0.69, "C11": 0.02, "O15": -1.37, "C16": 0.29, "N20": -1.5, "C21": 0.29}, "work_function_eV": {"clean": 4.1, "with_it": 3.53}, "d_band_centre_of_the_bonded_atoms_when_clean_eV": -3.42, "largest_move_of_a_slab_atom_Å": 0.39, "wavenumbers_cm-1": "55i 72 75 88 94 101 109 123 166 171 179 180 184 197 233 236 240 251 263 272 301 364 376 395 427 464 499 519 617 848 871 886 905 957 970 994 1006 1023 1067 1099 1129 1158 1200 1214 1303 1337 1339 1355 1379 1393 1397 1405 1413 1419 1423 1427 1428 1444 1452 2874 2880 2885 2902 2916 2932 2938 2939 2944 2966 3028 3031 3054", "structure_Å": "Al1 0.00 0.00 2.27; C2 -3.22 -3.33 2.92; H3 -2.70 -3.38 3.89; H4 -4.29 -3.54 3.07; H5 -2.78 -4.12 2.29; C6 -2.97 -1.98 2.33; O7 -1.73 -1.77 1.91; C8 -3.99 -0.98 2.38; H9 -4.90 -1.36 2.85; C10 -3.96 0.45 2.34; C11 -5.05 1.20 3.04; H12 -5.95 0.60 3.22; H13 -5.32 2.11 2.47; H14 -4.66 1.56 4.02; O15 -2.99 1.17 1.87; C16 2.82 -0.02 2.74; H17 2.72 0.97 2.27; H18 3.86 -0.37 2.56; H19 2.66 0.10 3.83; N20 1.84 -0.97 2.17; C21 1.92 -2.24 2.90; H22 2.92 -2.70 2.81; H23 1.18 -2.96 2.50; H24 1.71 -2.08 3.98; Al(s) 1.73 -1.15 0.20; Cu(s) -0.33 0.31 -0.14; Al(s) -1.11 -2.03 0.16; Al(s) -4.65 -1.15 0.12; Al(s) -2.43 1.70 0.22"}}, "notes": ["Whatever has over nine atoms other than H is in a wider cell than the rest. Each energy is taken against its own cell's clean slab."], "run_times": ["a search for a fragment's poses with the learned potential PET-MAD (162 atoms): 1,475 s on 16 vCPUs (AMD EPYC).", "a search for a step's saddles with the learned potential PET-MAD (162 atoms): 3,856 s on 16 vCPUs (Intel Xeon).", "rev-vdW-DF2 search for a saddle and its ends in our DFT code, with the learned potential PET-MAD choosing the steps (162 atoms): 2,324 s on 16 vCPUs (AMD EPYC).", "rev-vdW-DF2 relaxation of a slab in our DFT code (138 atoms): 83 s on 16 vCPUs (AMD EPYC).", "rev-vdW-DF2 single point on a slab in our DFT code, with a search for lower electronic states, 2 runs (138 atoms): 58 to 892 s each on 16 vCPUs (AMD EPYC, Intel Xeon).", "r²SCAN+rVV10 single point on a slab in our DFT code, with a search for lower electronic states, 2 runs (138 to 162 atoms): 311 to 1,398 s each on 16 vCPUs (AMD EPYC, Intel Xeon).", "optB88-vdW single point on a slab in our DFT code, with a search for lower electronic states, 2 runs (138 to 162 atoms): 238 to 267 s each on 16 vCPUs (Intel Xeon).", "RPBE single point on a slab in our DFT code, with a search for lower electronic states, 2 runs (138 to 162 atoms): 113 to 166 s each on 16 vCPUs (Intel Xeon).", "searches for saddles and their ends with a learned potential, and not DFT (162 atoms): 40 s on one shared H100.", "a run of our DFT code that needed more memory (162 atoms): 1,020 s on 16 vCPUs (AMD EPYC).", "rev-vdW-DF2 single point on a slab in our DFT code, with a search for lower electronic states (162 atoms): 870 s on 32 vCPUs (AMD EPYC).", "rev-vdW-DF2 force constants of an adsorbate by finite differences in our DFT code, 4 runs (162 atoms): 1,262 to 2,709 s each on 16 vCPUs (AMD EPYC, Intel Xeon)."]}